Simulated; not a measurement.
{"formula": "C11H11NO4", "space_group": "P2_1", "property": "orbital make-up of the electronic states", "method": {"name": "r²SCAN+rVV10, with Löwdin's projections of the states", "program": "our DFT code", "known_error": "In our tests on 61 crystals, our DFT code and VASP agreed within 0.05 eV on a centre and 1 point on a share nine times in ten, but another choice of orbitals often changes a share by 10 to 60% of itself, and typically moves a centre by 0.1 eV, or by 0.3 for an early metal's d and 0.7 for a metal's p."}, "notes": ["Our DFT code projects the states on free atoms' orbitals, made orthogonal by Löwdin's method, and our own script averages over energy, so counts and shares are approximate.", "A shell's centre is the mean energy of the middle 80% of its filled states, over all its element's atoms, and its marks are the means around their 10% and 90% points. Its count includes its share of the bonds, so a formally empty shell has one too.", "Energies are from the valence-band top, and states are counted down to −12 eV. A shell may have gaps between its marks, so its centre is a mean and needn't be a level. Weight in a distant band can pull a mark far out, and the centre too.", "The shares of the highest filled and the lowest empty state are means over any states that are degenerate with them. Those within 0.3 eV can differ, since a flatter band nearby can outweigh that state.", "The rest of the states lies in shells that aren't named, such as most elements' outer s, or in no orbital, as between the atoms.", "The remaining notes are on the crystal's structure and ground state.", "In a crystal of molecules, the gap in r²SCAN+rVV10 was typically 35 to 45% narrower than by G₀W₀ in our tests."], "caution": "Some of these results are doubtful; see the notes after them.", "values": {"filled_shells": {"C 2p": {"electrons_per_atom": 2.6, "centre_eV": -4.52, "lower_mark_eV": -8.9, "upper_mark_eV": -0.6}, "H 1s": {"electrons_per_atom": 0.7, "centre_eV": -5.36, "lower_mark_eV": -9.8, "upper_mark_eV": -2.1}, "O 2p": {"electrons_per_atom": 4.6, "centre_eV": -3.99, "lower_mark_eV": -8.4, "upper_mark_eV": -1.2}, "N 2p": {"electrons_per_atom": 3.8, "centre_eV": -5.35, "lower_mark_eV": -10.3, "upper_mark_eV": -0.8}}, "shares_within_0.3_eV_of_the_valence_band_top_percent": {"C 2p": 92, "N 2p": 3, "O 2p": 3, "H 1s": 2, "the rest": 1}, "shares_within_0.3_eV_of_the_conduction_band_bottom_percent": {"C 2p": 68, "O 2p": 18, "H 1s": 5, "the rest": 9}, "shares_of_the_highest_filled_state_percent": {"C 2p": 91, "N 2p": 3, "O 2p": 3, "H 1s": 2, "the rest": 1}, "shares_of_the_lowest_empty_state_percent": {"C 2p": 76, "O 2p": 11, "H 1s": 3, "N 2p": 1, "the rest": 10}}, "structure": {"cell": {"a": 7.185, "b": 6.119, "c": 11.406, "beta": 100.32}, "sites": [["C", "2a", 0.0018, -0.0058, 0.2401], ["C", "2a", 0.0307, 0.8236, 0.6207], ["C", "2a", 0.0634, 0.2256, 0.2801], ["C", "2a", 0.1263, 0.9034, 0.159], ["C", "2a", 0.1295, 1, 0.0483], ["C", "2a", 0.2302, 0.7554, 0.6124], ["C", "2a", 0.2443, 0.916, 0.9734], ["C", "2a", 0.2437, 0.725, 0.1936], ["C", "2a", 0.271, 0.24, 0.4609], ["C", "2a", 0.3571, 0.7336, 0.0071], ["C", "2a", 0.3571, 0.6389, 0.1179], ["H", "2a", 0.0077, 0.8902, 0.3186], ["H", "2a", 0.0348, 1.0023, 0.629], ["H", "2a", 0.0401, 0.1399, 0.02], ["H", "2a", 0.0454, 0.335, 0.2034], ["H", "2a", 0.1453, 0.502, 0.8059], ["H", "2a", 0.2459, 0.9929, 0.8878], ["H", "2a", 0.2471, 0.6528, 0.2807], ["H", "2a", 0.3759, 0.1995, 0.3068], ["H", "2a", 0.3944, 0.7184, 0.4951], ["H", "2a", 0.4446, 0.6667, 0.9477], ["H", "2a", 0.446, 0.4988, 0.1466], ["O", "2a", 0.0981, 0.2739, 0.4887], ["O", "2a", 0.2546, 0.7327, 0.5017], ["O", "2a", 0.3525, 0.7409, 0.7009], ["O", "2a", 0.4106, 0.2208, 0.5399], ["N", "2a", 0.2592, 0.2328, 0.3428]], "relaxed_in": "r²SCAN+rVV10", "starting_structure": "a measured one from the Crystallography Open Database"}, "ground_state": {"method": "r²SCAN+rVV10", "program": "our DFT code", "energy_above_hull_meV_per_atom": 179, "magnetic_order": "none"}, "notes_on_the_results": {"notes": ["What a shell has below the lowest energy that is counted, as in the 2s bands of N, O and F, is left out, so its count can be short. That limit may run through a band here, so the marks and centres of N 2p may depend on it.", "The remaining notes are on the crystal's structure and ground state.", "Its volume ends 5% smaller than in the measured structure from which it began. The calculation leaves out thermal and zero-point expansion."]}, "run_times": {"this_property": ["Our DFT code, r²SCAN+rVV10 single point with density of states (54 atoms, 48 k-points, 360-point k-mesh for the density of states): 3.3 min on 16 vCPUs (Intel Xeon)."]}}